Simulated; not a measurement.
{"formula": "CsLiReCl6", "space_group": "P312", "property": "orbital make-up of the electronic states", "method": {"name": "r²SCAN+rVV10, with Löwdin's projections of the states", "program": "our DFT code", "known_error": "In our tests on 61 crystals, our DFT code and VASP agreed within 0.05 eV on a centre and 1 point on a share nine times in ten, but another choice of orbitals often changes a share by 10 to 60% of itself, and typically moves a centre by 0.1 eV, or by 0.3 for an early metal's d and 0.7 for a metal's p."}, "notes": ["Our DFT code projects the states on free atoms' orbitals, made orthogonal by Löwdin's method, and our own script averages over energy, so counts and shares are approximate.", "A shell's centre is the mean energy of the middle 80% of its filled states, over all its element's atoms, and its marks are the means around their 10% and 90% points. Its count includes its share of the bonds, so a formally empty shell has one too.", "Energies are from the valence-band top, and states are counted down to −12 eV, or −17 for Cs 5p and Cl 3p. A shell may have gaps between its marks, so its centre is a mean and needn't be a level. Weight in a distant band can pull a mark far out, and the centre too.", "The shares of the highest filled and the lowest empty state are means over any states that are degenerate with them. Those within 0.3 eV can differ, since a flatter band nearby can outweigh that state.", "The rest of the states lies in shells that aren't named, such as most elements' outer s, or in no orbital, as between the atoms. Most metals' empty p shells aren't projected on, so their neighbours' counts and shares take in part of that weight.", "The empty d shell of Cs isn't projected on, so the other atoms' shares take in part of that weight.", "These states are calculated without spin–orbit coupling, which would split Cs 5p and Re 5d.", "The remaining notes are on the crystal's structure and ground state.", "Without a U, the gap in r²SCAN+rVV10 of a compound with moments on an open d shell can be several times too narrow.", "With spin–orbit coupling a gap in r²SCAN+rVV10 is usually too narrow, so it needn't be nearer the real one than the gap without.", "The magnetic orders were compared without spin–orbit coupling, which is strong on Re, and can change which is lowest.", "r²SCAN+rVV10 can choose the wrong magnetic order, or give one to a crystal that really has none."], "structure": {"cell": {"a": 6.337, "c": 7.79}, "sites": [["Cs", "1a", 0, 0, 0], ["Li", "1d", "1/3", "2/3", 0.5], ["Re", "1f", "2/3", "1/3", 0.5], ["Cl", "6l", 0.3718, 0.0201, 0.6755]], "relaxed_in": "r²SCAN+rVV10", "starting_structure": "a calculated one from the Alexandria database"}, "values": {"filled_shells": {"Cs 5p": {"electrons_per_atom": 6.0, "centre_eV": -7.32, "lower_mark_eV": -7.4, "upper_mark_eV": -6.9}, "Re 5d": {"electrons_per_atom": 4.9, "centre_eV": -2.97, "lower_mark_eV": -4.7, "upper_mark_eV": -0.1}, "Cl 3p": {"electrons_per_atom": 5.5, "centre_eV": -2.73, "lower_mark_eV": -4.7, "upper_mark_eV": -1.3}}, "shares_within_0.3_eV_of_the_valence_band_top_percent": {"Re 5d": 55, "Cl 3p": 43, "the rest": 2}, "shares_within_0.3_eV_of_the_conduction_band_bottom_percent": {"Re 5d": 76, "Cl 3p": 20, "the rest": 4}, "shares_of_the_highest_filled_state_percent": {"Re 5d": 53, "Cl 3p": 45, "the rest": 2}, "shares_of_the_lowest_empty_state_percent": {"Re 5d": 78, "Cl 3p": 17, "the rest": 6}}, "ground_state": {"method": "r²SCAN+rVV10", "program": "our DFT code", "energy_above_hull_meV_per_atom": 45, "magnetic_order": "antiferromagnetic"}, "notes_on_the_results": {"notes": ["The highest energy at which Cs 5p holds most of the states is −7.21 eV, and the next band begins 1.80 eV above that."]}, "run_times": {"this_property": ["Our DFT code, r²SCAN+rVV10 single point with density of states (18 atoms, 48 k-points, 315-point k-mesh for the density of states, spin-polarised): 1.7 min on 16 vCPUs (Intel Xeon)."]}}